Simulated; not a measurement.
{"series": "C2H2* → 2 CH* on Ir(111)", "what_changes": "the layer that covers the face", "about": "These values are gathered from the members' own records, and the series may have further members that aren't given here. A pair of members is compared in the methods that have both. The methods disagree on it if two put it in opposite orders, each by more than any stated margin, and it's otherwise too close to tell if one is within that margin. Signs are counted likewise. A percentage is null where the mean size is within the margin. Agreement between methods doesn't show that they're right.", "quantities": [{"quantity": "the top above the free molecule, in eV", "methods_and_checks": ["Plane-wave PAW DFT. rev-vdW-DF2 made the structures and vibrations, from starts that learned potentials proposed, and r²SCAN+rVV10, optB88-vdW and RPBE are single points on those structures. optB88-vdW is close kin to rev-vdW-DF2, so their agreement shows little. RPBE has no dispersion, so it binds large fragments too weakly, to the slab and to each other. A star marks what is adsorbed. Energies are electronic, with no zero-point energy unless they say so. PET-MAD ran with D3 dispersion. A covered cell keeps its whole layer, and no barrier to getting through that is counted. Against 15 barriers of small molecules on Ru, Rh, Ir and NiAl, derived from measurements (three are those of functionals that match molecular beams, one of them RPBE), the mean absolute error was 0.41 eV (46% of the mean size) in rev-vdW-DF2, 0.50 (55%) in r²SCAN+rVV10, 0.35 (39%) in optB88-vdW and 0.16 (18%) in RPBE. On average rev-vdW-DF2 put the 7 from the gas 0.56 eV (77%) too low, the 5 splittings on the surface 0.29 eV (31%) too low and the 3 recombinations 0.28 eV (22%) too high. In rev-vdW-DF2, 29 differences between them of over 0.2 eV (0.87 on average) were 58% off, and 86% had the right sign. So rev-vdW-DF2 missed our pass mark (0.2 eV and 25%, with differences under 50% off and 85% right in sign). RPBE met it. Trends between faces are barely tested. No measured case had a halogen, a precursor or a large ligand, or was on Mo or a silicide. That check is of clean faces. Among spectators only two values were checked, water's binding among O on Ru and CO's barrier to burning among O on Rh (with 0.44 of a layer, against the measured 0.5), and the mean absolute error was 0.18 eV (20% of the mean size) in rev-vdW-DF2, 0.33 (37%) in r²SCAN+rVV10, 0.18 (21%) in optB88-vdW and 0.27 (30%) in RPBE. These are too few for a pass."], "members": [{"member": "none", "note": "The C–C distance is already 2.19 Å in the minimum before this saddle, which is past what counts as a bond.", "rev-vdW-DF2": -2.43, "r²SCAN+rVV10": -2.77, "optB88-vdW": -2.22, "RPBE": -1.65}, {"member": "C*, 4 in the cell, or 3.9 a nm²", "note": "On the lowest proposed path DFT found no saddle, and its start relaxed straight to the products. Its own record lists doubts.", "rev-vdW-DF2": -1.68, "r²SCAN+rVV10": -1.97, "optB88-vdW": -1.5, "RPBE": -0.9}, {"member": "CH*, 8 in the cell, or 7.8 a nm²", "note": "The C–C distance is already 2.10 Å in the minimum before this saddle, which is past what counts as a bond. Its own record lists doubts.", "rev-vdW-DF2": -1.09, "r²SCAN+rVV10": -1.36, "optB88-vdW": -0.82, "RPBE": -0.16}, {"member": "Zn*, 16 in the cell, or 15.5 a nm²", "note": "Its own record lists doubts.", "rev-vdW-DF2": 1.44, "r²SCAN+rVV10": 1.16, "optB88-vdW": 1.47, "RPBE": 2.23}, {"member": "Si*, 17 in the cell, or 16.5 a nm²", "note": "Its own record lists doubts. ", "rev-vdW-DF2": -1.46, "r²SCAN+rVV10": -1.81, "optB88-vdW": -1.41, "RPBE": -0.73}, {"member": "B*, 24 in the cell, or 23.3 a nm²", "note": "Its own record lists doubts. ", "rev-vdW-DF2": -2.74, "r²SCAN+rVV10": -2.83, "optB88-vdW": -2.56, "RPBE": -1.87}], "agreement": {"margin": 0.05, "all methods but RPBE": {"on_each_member's_sign": {"agree": 6, "disagree": 0}, "on_each_pair's_order": {"agree": 15, "disagree": 0}}, "all methods": {"on_each_member's_sign": {"agree": 6, "disagree": 0}, "on_each_pair's_order": {"agree": 15, "disagree": 0}}, "r²SCAN+rVV10 against rev-vdW-DF2": {"on_each_member's_sign": {"agree": 6, "disagree": 0}, "on_each_pair's_order": {"agree": 15, "disagree": 0}, "mean_difference": -0.27, "mean_absolute_difference_as_percent_of_the_mean_size": 14.9, "mean_absolute_difference_in_changes_between_members_as_percent_of_their_mean_size": 6.0}, "optB88-vdW against rev-vdW-DF2": {"on_each_member's_sign": {"agree": 6, "disagree": 0}, "on_each_pair's_order": {"agree": 15, "disagree": 0}, "mean_difference": 0.153, "mean_absolute_difference_as_percent_of_the_mean_size": 8.5, "mean_absolute_difference_in_changes_between_members_as_percent_of_their_mean_size": 6.7}, "RPBE against rev-vdW-DF2": {"on_each_member's_sign": {"agree": 6, "disagree": 0}, "on_each_pair's_order": {"agree": 15, "disagree": 0}, "mean_difference": 0.813, "mean_absolute_difference_as_percent_of_the_mean_size": 45.0, "mean_absolute_difference_in_changes_between_members_as_percent_of_their_mean_size": 5.1}}}]}